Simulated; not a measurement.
{"formula": "Ba2CuAu3As4", "space_group": "P-4m2", "property": "band gap", "method": {"name": "HSE06, without phonons or spin–orbit coupling, but for the values that name the coupling", "program": "dft", "known_error": "In our tests HSE06 closed several narrow gaps, of up to 0.3 eV, and an optical one of 0.75 eV. A zero can also be false where the real crystal has a lower symmetry."}, "structure": {"cell": {"a": 4.659, "c": 10.391}, "sites": [["Ba", "2g", 0, 0.5, 0.2468], ["Cu", "1a", 0, 0, 0], ["Au", "1b", 0.5, 0.5, 0], ["Au", "2g", 0, 0.5, 0.6221], ["As", "1c", 0.5, 0.5, 0.5], ["As", "1d", 0, 0, 0.5], ["As", "2g", 0, 0.5, 0.8761]], "relaxed_in": "r²SCAN", "starting_structure": "a calculated one from the Alexandria database"}, "values": {"band_gap_eV": 0.0, "band_gap_with_spin_orbit_eV": 0.0}, "ground_state": {"method": "r²SCAN", "program": "dft", "energy_above_hull_meV_per_atom": 77, "band_gap_eV": 0.0, "band_gap_with_spin_orbit_eV": 0.0, "magnetic_order": "none"}, "notes_on_the_results": {"notes": ["When HSE06 is made self-consistent with spin–orbit coupling, there is still no gap."]}, "run_times": {"this_property": ["HSE06 single point with band energies (10 atoms, 64 k-points, bands at 6 k-points): 21 s on 16 vCPUs (AMD EPYC).", "r²SCAN+SOC single point with band energies (10 atoms, 128 k-points, with a search for the band edges over many further k-points): 45 s on 16 vCPUs (AMD EPYC).", "HSE06+SOC single point with band energies (10 atoms, 64 k-points, bands at 3 k-points): 3.1 min on 32 vCPUs (AMD EPYC).", "Together these used 2.0 vCPU-hours."]}}